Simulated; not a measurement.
{"formula": "Eu4OBr6", "space_group": "P6_3mc", "property": "refractive index and optical absorption", "method": {"name": "r²SCAN+rVV10 by independent particles, moved to HSE06's gap, without excitons, local fields, phonons or spin–orbit coupling", "program": "dft", "known_error": "We have no test on magnets, and in our tests on 54 other crystals with direct gaps over 1.2 eV, it missed the refractive index measured below the gap by 3% on average."}, "notes": ["The onsets share the error of HSE06's gap. In our tests on three rock-salt chalcogenides of divalent europium, HSE06's gap was 1 to 1.5 eV narrower than the measured one, and we have no test on its other compounds.", "The remaining notes are on the crystal's structure and ground state.", "r²SCAN can make the volume of a compound of divalent Eu 5% too small.", "r²SCAN puts europium's filled 4f states too high, so the real gap may be much wider than r²SCAN's.", "r²SCAN+rVV10 can choose the wrong magnetic order, or give one to a crystal that really has none."], "caution": "Some of these results are doubtful; see the notes after them.", "values": {"refractive_index_at_long_wavelengths": 1.95, "electronic_permittivity": 3.8, "refractive_index_at_589_nm": 2.01, "refractive_index_at_589_nm_by_polarisation": {"across c": 2.0, "along c": 2.03}, "birefringence_at_long_wavelengths": 0.02, "birefringence_at_589_nm": 0.027, "abbe_number": 17, "onset_of_direct_absorption_at_1_per_μm_eV": 3.32, "onset_above_band_gap_eV": 0.2, "onset_of_direct_absorption_at_10_per_μm_eV": 3.52, "direct_absorption_at_589_nm_per_μm": 0, "efficiency_of_an_ideal_solar_cell_0.5_μm_thick_by_direct_absorption_percent": 2.0}, "structure": {"cell": {"a": 9.734, "c": 7.421}, "sites": [["Eu", "2b", "1/3", "2/3", 0], ["Eu", "6c", 0.2002, 0.7998, 0.4151], ["O", "2b", "1/3", "2/3", 0.3149], ["Br", "6c", 0.1376, 0.8624, 0.028], ["Br", "6c", 0.4668, 0.5332, 0.7102]], "relaxed_in": "r²SCAN+rVV10", "starting_structure": "a measured one from the Crystallography Open Database"}, "ground_state": {"method": "r²SCAN+rVV10", "program": "dft", "energy_above_hull_meV_per_atom": 0, "magnetic_order": "ferromagnetic"}, "notes_on_the_results": {"notes": ["Every transition is moved up by 1.90 eV, which makes the least direct gap 3.16 eV, as in HSE06. The band gap in HSE06 is 3.12 eV, and without phonons nothing is absorbed between the two.", "The transition across r²SCAN+rVV10's least direct gap, at Γ, is weak: its Kane energy 2|p|²/m is 0.02 eV, as a mean over polarisations (0.00 across c and 0.06 along c). That is summed over the 6 transitions within about 0.03 eV of the lowest. No transition at that point up to 3.0 eV higher has a mean Kane energy of 1 eV.", "The polarisations' onsets lie close together: their spread, from where one reaches 1 per μm to where all do, is 0.06 eV.", "Up to 10 eV, the mean ε₂, smoothed, has peaks of 2.3 at 3.9 eV and 7.1 at 9.3 eV.", "Sunlight (AM1.5G) offers 1.3 mA/cm² above the band gap of 3.12 eV, of which a film 500 nm thick on a mirror, with no reflection at its front, absorbs 0.8. With only the radiative loss of a perfect absorber with that gap, a film's efficiency would be 2.0%. That is as uncertain as the absorption near the edge.", "The shift exceeds the gap that it corrects, so the strength of the absorption near the edge is uncertain. Where that absorption is strong, the index is uncertain too, even at long wavelengths. In a magnet one shift for all transitions is crude, and those within an ion's own shell, which colour many such crystals, are missing. r²SCAN+rVV10 misplaces the f levels of Eu, so the transitions from or to them are unreliable."]}, "run_times": {"this_property": ["HSE06 single point with band energies (22 atoms, 3×3×3 k-mesh, bands at 5 k-points, spin-polarised): 2.2 min on 32 vCPUs (AMD EPYC).", "r²SCAN+rVV10 single point with independent-particle optics, 2 runs (22 atoms, 96 k-points, spin-polarised): 2.2 min (1 k-point for the optics, 130 empty bands) and 29 min (205 empty bands) on 16 vCPUs (AMD EPYC).", "Together these used 9.4 vCPU-hours."]}}